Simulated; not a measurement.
{"formula": "C10H11BrN3O3Re", "space_group": "P-1", "property": "electric field gradients and quadrupole couplings", "method": {"name": "r²SCAN+rVV10", "program": "dft", "known_error": "In our tests on 74 crystals, 83 quadrupole couplings of various elements lay typically 10% from the measured ones, and within 25% four times in five, though small ones can be far off."}, "notes": ["The gradients are for atoms at rest. Vzz is the tensor's principal value of largest size. A coupling is the size of eQVzz/h, for the isotope's tabulated quadrupole moment Q (Stone, IAEA, INDC(NDS)-0833, 2021). A site's number counts its element's sites in the structure's order. The gradients are calculated with harder PAW data than usual, which can change the gradients at elements other than Re by about a tenth.", "Spin–orbit coupling is left out, which can move the gradients at and beside Re. In our tests it moved some heavy elements' by next to nothing, and Bi's in Bi₂Se₃ by over half.", "Our tests had no ²H, and no ¹⁴N in a molecule. Where water or a CH₃, NH₃ or NH₄ group turns, a measured coupling is an average, and can be far smaller.", "The remaining notes are on the crystal's structure and ground state.", "In a crystal of molecules, the gap in r²SCAN+rVV10 was typically 35 to 45% narrower than by G₀W₀ in our tests."], "caution": "Some of these results are doubtful; see the notes after them.", "structure": {"cell": {"a": 7.287, "b": 8.54, "c": 11.854, "alpha": 100.62, "beta": 106.6, "gamma": 107.41}, "sites": [["Re", "2i", 0.0595, 0.0495, 0.2347], ["C", "2i", 0.0665, 0.1714, 0.8837], ["C", "2i", 0.2195, 0.9555, 0.34], ["C", "2i", 0.2315, 0.4902, 0.6919], ["C", "2i", 0.2323, 0.4579, 0.5648], ["C", "2i", 0.2233, 0.7912, 0.9406], ["C", "2i", 0.2716, 0.1126, 0.1709], ["C", "2i", 0.2406, 0.4628, 0.3791], ["C", "2i", 0.2617, 0.5159, 0.2695], ["C", "2i", 0.2776, 0.5677, 0.4955], ["C", "2i", 0.3432, 0.7251, 0.0237], ["O", "2i", 0.1421, 0.3092, 0.9517], ["O", "2i", 0.3121, 0.8925, 0.3994], ["O", "2i", 0.4019, 0.1461, 0.1311], ["N", "2i", 0.1247, 0.8448, 0.8761], ["N", "2i", 0.175, 0.2985, 0.4915], ["N", "2i", 0.1755, 0.297, 0.3773], ["H", "2i", 0.1287, 0.1866, 0.5124], ["H", "2i", 0.0988, 0.392, 0.6955], ["H", "2i", 0.127, 0.5423, 0.2214], ["H", "2i", 0.2237, 0.6159, 0.721], ["H", "2i", 0.2438, 0.642, 0.0596], ["H", "2i", 0.2742, 0.416, 0.2038], ["H", "2i", 0.3703, 0.4874, 0.757], ["H", "2i", 0.3271, 0.7055, 0.5249], ["H", "2i", 0.3967, 0.6338, 0.2975], ["H", "2i", 0.4118, 0.6515, 0.9756], ["H", "2i", 0.4668, 0.8313, 0.1005], ["Br", "2i", 0.2385, 0.0345, 0.6754]], "relaxed_in": "r²SCAN+rVV10", "starting_structure": "a measured one from the Crystallography Open Database"}, "values": {"sites": {"Re": {"Vzz_1e21_V_per_m2": 12.2, "asymmetry": 0.14, "Vzz_axis": "towards a neighbouring C", "isotope": "187Re", "quadrupole_coupling_size_MHz": 573, "highest_NQR_line_MHz": 171}, "C1": {"Vzz_1e21_V_per_m2": -7.3, "asymmetry": 0.02}, "C2": {"Vzz_1e21_V_per_m2": -7.46, "asymmetry": 0.01}, "C3": {"Vzz_1e21_V_per_m2": 1.09, "asymmetry": 0.34}, "C4": {"Vzz_1e21_V_per_m2": -3.0, "asymmetry": 0.58}, "C5": {"Vzz_1e21_V_per_m2": -5.46, "asymmetry": 0.02}, "C6": {"Vzz_1e21_V_per_m2": -7.01, "asymmetry": 0.02}, "C7": {"Vzz_1e21_V_per_m2": -2.5, "asymmetry": 0.87}, "C8": {"Vzz_1e21_V_per_m2": 0.91, "asymmetry": 0.72}, "C9": {"Vzz_1e21_V_per_m2": 1.76, "asymmetry": 0.49}, "C10": {"Vzz_1e21_V_per_m2": 2.32, "asymmetry": 0.18}, "O1": {"Vzz_1e21_V_per_m2": 0.71, "asymmetry": 0.66, "isotope": "17O", "quadrupole_coupling_size_MHz": 0.437, "highest_NQR_line_MHz": 0.122}, "O2": {"Vzz_1e21_V_per_m2": -0.44, "asymmetry": 0.21, "isotope": "17O", "quadrupole_coupling_size_MHz": 0.275, "highest_NQR_line_MHz": 0.082}, "O3": {"Vzz_1e21_V_per_m2": 1.07, "asymmetry": 0.48, "isotope": "17O", "quadrupole_coupling_size_MHz": 0.659, "highest_NQR_line_MHz": 0.19}, "N1": {"Vzz_1e21_V_per_m2": -4.54, "asymmetry": 0.05, "isotope": "14N", "quadrupole_coupling_size_MHz": 2.24, "highest_NQR_line_MHz": 1.71}, "N2": {"Vzz_1e21_V_per_m2": -6.88, "asymmetry": 0.85, "isotope": "14N", "quadrupole_coupling_size_MHz": 3.4, "highest_NQR_line_MHz": 3.28}, "N3": {"Vzz_1e21_V_per_m2": 7.52, "asymmetry": 0.08, "isotope": "14N", "quadrupole_coupling_size_MHz": 3.72, "highest_NQR_line_MHz": 2.86}, "H1": {"Vzz_1e21_V_per_m2": 3.23, "asymmetry": 0.2, "isotope": "2H", "quadrupole_coupling_size_MHz": 0.223, "highest_NQR_line_MHz": 0.179}, "H2": {"Vzz_1e21_V_per_m2": 2.72, "asymmetry": 0.05, "isotope": "2H", "quadrupole_coupling_size_MHz": 0.188, "highest_NQR_line_MHz": 0.143}, "H3": {"Vzz_1e21_V_per_m2": 2.69, "asymmetry": 0.03, "isotope": "2H", "quadrupole_coupling_size_MHz": 0.186, "highest_NQR_line_MHz": 0.141}, "H4": {"Vzz_1e21_V_per_m2": 2.7, "asymmetry": 0.05, "isotope": "2H", "quadrupole_coupling_size_MHz": 0.187, "highest_NQR_line_MHz": 0.142}, "H5": {"Vzz_1e21_V_per_m2": 2.69, "asymmetry": 0.05, "isotope": "2H", "quadrupole_coupling_size_MHz": 0.186, "highest_NQR_line_MHz": 0.142}, "H6": {"Vzz_1e21_V_per_m2": 2.74, "asymmetry": 0.03, "isotope": "2H", "quadrupole_coupling_size_MHz": 0.189, "highest_NQR_line_MHz": 0.143}, "H7": {"Vzz_1e21_V_per_m2": 2.72, "asymmetry": 0.04, "isotope": "2H", "quadrupole_coupling_size_MHz": 0.188, "highest_NQR_line_MHz": 0.143}, "H8": {"Vzz_1e21_V_per_m2": 2.88, "asymmetry": 0.08, "isotope": "2H", "quadrupole_coupling_size_MHz": 0.199, "highest_NQR_line_MHz": 0.153}, "H9": {"Vzz_1e21_V_per_m2": 2.66, "asymmetry": 0.03, "isotope": "2H", "quadrupole_coupling_size_MHz": 0.183, "highest_NQR_line_MHz": 0.139}, "H10": {"Vzz_1e21_V_per_m2": 2.7, "asymmetry": 0.05, "isotope": "2H", "quadrupole_coupling_size_MHz": 0.186, "highest_NQR_line_MHz": 0.142}, "H11": {"Vzz_1e21_V_per_m2": 2.49, "asymmetry": 0.04, "isotope": "2H", "quadrupole_coupling_size_MHz": 0.172, "highest_NQR_line_MHz": 0.131}, "Br": {"Vzz_1e21_V_per_m2": 26.8, "asymmetry": 0.23, "isotope": "79Br", "quadrupole_coupling_size_MHz": 200, "highest_NQR_line_MHz": 101}}}, "ground_state": {"method": "r²SCAN+rVV10", "program": "dft", "energy_above_hull_meV_per_atom": 209, "magnetic_order": "none"}, "notes_on_the_results": {"notes": ["By Löwdin's projections, Re's d orbitals hold 5.85 electrons, and dxy + dx²−y² − (dxz + dyz)/2 − dz² is −0.04, with z along the axis of Vzz. These counts move charge from anions to cations, so they compare only between sites with like neighbours, and to about 0.03 electron. A positive imbalance makes Vzz more positive, but uneven p orbitals, which aren't counted, often outweigh it.", "Where the asymmetry is near 1, Vzz's sign and axis say little.", "The remaining notes are on the crystal's structure and ground state.", "Its volume ends 9% smaller and its cell's a ends 7% shorter than in the measured structure from which it began. The calculation leaves out thermal and zero-point expansion."]}, "run_times": {"this_property": ["r²SCAN+rVV10 single point with electric field gradients (58 atoms, 60 k-points, 800 eV cutoff): 61 s on 16 vCPUs (AMD EPYC).", "r²SCAN+rVV10 single point (58 atoms, 60 k-points): 51 s on 16 vCPUs (Intel Xeon).", "Together these used 30 vCPU-minutes."]}}